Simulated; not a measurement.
{"formula": "Ba6PdAg2", "space_group": "P2_1/c", "property": "orbital make-up of the electronic states", "method": {"name": "r²SCAN, with Löwdin's projections of the states", "program": "our DFT code", "known_error": "In our tests on 61 crystals, our DFT code and VASP agreed within 0.05 eV on a centre and 1 point on a share nine times in ten, but another choice of orbitals often changes a share by 10 to 60% of itself, and typically moves a centre by 0.1 eV, or by 0.3 for an early metal's d and 0.7 for a metal's p."}, "notes": ["Our DFT code projects the states on free atoms' orbitals, made orthogonal by Löwdin's method, and our own script averages over energy, so counts and shares are approximate."], "caution": "Some of these results are doubtful; see the notes after them.", "values": {"filled_shells": null, "shares_at_the_fermi_level_percent": null}, "structure": {"cell": {"a": 7.948, "b": 8.797, "c": 13.983, "beta": 122.32}, "sites": [["Ba", "4e", 0.0983, 0.0423, 0.2455], ["Ba", "4e", 0.2392, 0.6871, 0.0722], ["Ba", "4e", 0.3871, 0.1748, 0.0647], ["Pd", "2a", 0, 0, 0], ["Ag", "4e", 0.312, 0.1124, 0.7593]], "relaxed_in": "r²SCAN", "starting_structure": "a calculated one from the Alexandria database"}, "ground_state": {"method": "r²SCAN", "program": "our DFT code", "energy_above_hull_meV_per_atom": 14, "magnetic_order": "ferromagnetic", "kind_of_order_is_decided_in_this_method": false}, "notes_on_the_results": {"notes": ["A run for this analysis departs from the ground state's: a moment differs by 0.37 μB. So one of the two isn't converged, or they are in different states. For that reason its figures, which follow, don't count as the crystal's values. Filled states per atom, of the shells that this analysis covers, with their centre, and in brackets their mean energies around the 10% and the 90% mark: Ba 5p, 6.0 electrons at −14.56 eV (−14.76 to −14.41); Pd 4d, 9.7 electrons at −3.15 eV (−3.21 to −3.06); Ag 4d, 9.9 electrons at −4.88 eV (−4.94 to −4.80). Energies are from the Fermi level, and states are counted down to −12 eV, or −17 for Ba 5p. A shell may have gaps between its marks, and a little weight in a distant band can pull either one far out.", "A run for this analysis departs from the ground state's: a moment differs by 0.37 μB. So one of the two isn't converged, or they are in different states. For that reason its figures, which follow, don't count as the crystal's values. States at the Fermi level, per eV and per atom of each element: Ba 5d 0.783, Pd 4d 0.054 and Ag 4d 0.017. So the states there are 73% Ba 5d, 1% Pd 4d, 1% Ag 4d and 25% in other orbitals. The d shell of Ba is wide enough to take in part of its neighbours' states, so its share can be too high. All the states, of both spins, per eV and atom: 0.710 at the Fermi level. Below it they average 0.721 over 0.3 eV and 0.593 over 1.5 eV, and above it 0.989 and 1.474. Within 1.5 eV of the Fermi level, and averaged over about 0.1 eV, that density is highest (1.99) at +0.90 eV. Unaveraged, it is under 0.002, as in a gap or a very light band, from about −1.88 to −1.43 eV.", "The remaining notes are on the crystal's structure and ground state.", "The magnetic order is undecided, since a rougher run with opposed spins, which are slight within the atomic spheres, ended near or below parallel spins and wasn't followed up. DFT often gives a metal weak moments that the real one lacks, so this one's may not be real.", "In its magnetic order, a distortion shifts atoms by up to 0.02 Å, which is averaged out in the structure that is given."]}, "run_times": {"this_property": ["Our DFT code, r²SCAN single point with density of states, 4 runs (18 atoms, 432-point k-mesh for the density of states, spin-polarised): from 28 min (60 k-points) to 61 min (210 k-points) on 16 vCPUs (AMD EPYC), summing to 3.0 h.", "Of these, the runs added for the analysis of the shells (methods run: r²SCAN) used 24 vCPU-hours.", "Of these, the runs added for the analysis of the Fermi level (methods run: r²SCAN) used 24 vCPU-hours.", "A calculation may also rest on runs that weren't added for it."]}}